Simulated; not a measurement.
{"conductor": "NiAl (CsCl type)", "fault": "Al-rich antiphase boundary on (1 0 0), with the vector 1/2[1 -1 1]", "series": ["Planar faults in NiAl (CsCl type)", "The Al-rich antiphase boundary on (1 0 0), with the vector 1/2[1 -1 1], in CsCl type conductors"], "method_of_the_energies": "Plane-wave PAW DFT in our DFT code, at 0 K, without vibrations or spin–orbit coupling. The periodic cell has 30 atoms, and two faults about 22 Å apart, which an inversion makes alike. r²SCAN relaxed its atoms (to 0.015 eV/Å, on a coarser mesh, and without the program's test for saddles) and its third vector. The energies are single points on a mesh of 1,472 k-points in the whole zone, in 2 layers along the normal, with a Gaussian smearing of 0.15 eV extrapolated to none, and with the search for lower electronic states on. Those in PBEsol and RPBE are on r²SCAN's structures, scaled evenly to each method's own bulk volume. The plane waves fade out smoothly around 480 eV in r²SCAN, 450 eV in PBEsol and 450 eV in RPBE. The fault's energy is the excess over the perfect crystal, on the same k-points in the plane, so that much of their error cancels. This fault is off the crystal's composition, so its energy depends on the chemical potential of Al. It's given at that of elemental Al, the highest possible, at which the compound needn't be stable. It rises by 1.95 J/m² for each eV by which that potential is lower.", "method_of_the_resistance": "Landauer transmission at zero bias between two semi-infinite perfect crystals, from plane-wave PAW DFT in our DFT code, in r²SCAN, PBEsol and LAK (the meta-GGA of Lebeda, Aschebrock and Kümmel), all on one structure. The junction's potential comes from a slab of 36 atoms, with about 15 Å or more of each crystal, k-points that span 38 Å or more, a Gaussian smearing of 0.1 eV and no search for lower electronic states. The program then solved that slab again with Fermi–Dirac occupations at 300 K, on k-points that it chose for an error of 2% in the resistance (900 inequivalent ones in r²SCAN, where the table of runs counts the first run's). Each crystal's potential comes from a bulk run of its own. The plane waves fade out smoothly around 480 eV in r²SCAN, 360 eV in PBEsol and 570 eV in LAK. The conductance per area, G, is averaged over the electrons' energies at 300 K, with the atoms at rest, and is summed over 2,200 inequivalent k-points in r²SCAN, which the program refined. With G₁ and G₂ the perfect crystals' ballistic conductances, the specific resistance is 1/G − (1/G₁ + 1/G₂)/2, a formula that takes the arriving electrons' directions to be randomised. 1 fΩ m² is 10⁻¹⁵ Ω m². The junction is one fault of the periodic cell, cut midway to the next on each side, and not relaxed again.", "structure_found_by": "The crystal above a plane was moved by the vector, which has a part along the normal, so that atomic layers are missing or doubled there. The plane's place was chosen to leave it Al-rich. r²SCAN relaxed that from a shaken start, in its smallest repeat. So it's the sharp fault, with no search for a wider or rebuilt one.", "tests": "For four faults in Cu, Ru and NiAl, a cell about 1.5 times as long, on finer meshes, changed the energy by under 1% and the resistance by under 3%. On 15 ordered grain boundaries in 11 conductors, 25 Å of each crystal in the slab changed the resistance by at most 0.5%. As a second code, SIESTA with TBtrans repeated 21 of our smaller general boundaries and faults in PBEsol, on the same structures and by the same formula. Of those, 9 had guests, and all were drawn at random. Our DFT code's whole resistance differed from SIESTA's by a median 0.9%, and by at most 19%.", "lab_check": "We found no usable measurement of the resistance of a boundary or fault in such a compound. On elemental metals' clean boundaries this method missed its lab check, as in earlier studies, since real polycrystals resisted up to several times as much. These energies haven't been compared with measurements.", "geometry": {"r²SCAN_lattice_constants_A": [2.864, 2.864, 2.864], "further_slide_as_it_relaxed_A": 0.0, "Al_atoms_beyond_the_formula's_per_nm2": 12.2}, "energy_at_the_chemical_potential_of_elemental_Al_J_m2": {"r²SCAN": 0.2, "PBEsol": 0.253, "RPBE": 0.227}, "resistance": {"r²SCAN": {"specific_resistance_fOhm_m2": 0.557, "conductance_per_fOhm_m2": 0.6365, "perfect_crystal's_ballistic_conductance_per_fOhm_m2": 0.986, "percent_of_channels_reflected": 35.4, "program's_estimate_of_the_k_sum's_error_in_the_conductance_percent": 0.8}, "PBEsol": {"specific_resistance_fOhm_m2": 0.517, "conductance_per_fOhm_m2": 0.6557, "perfect_crystal's_ballistic_conductance_per_fOhm_m2": 0.992, "percent_of_channels_reflected": 33.9, "program's_estimate_of_the_k_sum's_error_in_the_conductance_percent": 0.8}, "LAK": {"specific_resistance_fOhm_m2": 0.59, "conductance_per_fOhm_m2": 0.6208, "perfect_crystal's_ballistic_conductance_per_fOhm_m2": 0.98, "percent_of_channels_reflected": 36.6, "program's_estimate_of_the_k_sum's_error_in_the_conductance_percent": 0.8}}, "its_range_across_methods_as_percent_of_their_mean": 13.2, "resistivity_that_one_such_fault_across_a_line_every_10_nm_would_add_uOhm_cm": {"r²SCAN": 5.57, "PBEsol": 5.17, "LAK": 5.9}, "copper_by_the_same_methods": {"of": "the mean of six asymmetric high-angle grain boundaries", "specific_resistance_fOhm_m2": {"r²SCAN": 0.185, "PBEsol": 0.184, "LAK": 0.19}, "this_one's_over_that": {"r²SCAN": 3.0, "PBEsol": 2.8, "LAK": 3.1}}, "the_fault": {"about": "In r²SCAN, against the perfect crystal with as many atoms, so that the excess volume and the changes in pairs include the change of composition. An atom is disturbed if its dozen or so nearest neighbours lie, as a root mean square, over 0.25 Å from their places on either side, where one of the wrong element counts as missing.", "repeat's_area_A2": 8.2, "excess_volume_A3_per_A2": 0.4, "disturbed_atoms_per_nm2": 48.8, "thickness_of_their_layer_A": 4.6, "change_in_pairs_within_2.67_A_per_nm2": {"Al–Al": 0.0, "Al–Ni": -48.8, "Ni–Ni": 0.0}, "shortest_distances_A": {"Al–Al": {"here": 2.78, "in_the_bulk": 2.86}, "Al–Ni": {"here": 2.43, "in_the_bulk": 2.48}, "Ni–Ni": {"here": 2.86, "in_the_bulk": 2.86}}, "roomiest_hole's_distance_to_its_atoms_A": {"here": 1.72, "in_the_bulk": 1.6}}, "structure": {"repeat_in_the_plane_A": [[2.8638, 0.0, 0.0], [0.0, 2.8638, 0.0]], "lower_crystal": {"fills_the_heights_below_A": -0.716, "vectors_A": [[-2.8638, 0.0, 0.0], [0.0, -2.8638, 0.0], [0.0, 0.0, 2.8638]], "atoms_A": [["Ni", 0.0, 0.0, 0.0], ["Al", -1.432, -1.432, 1.432]]}, "atoms_between_A": [["Ni", 0.0, 0.0, 0.0], ["Al", 1.432, 1.432, 1.431], ["Ni", 0.0, 0.0, 2.867], ["Al", 1.432, 1.432, 4.294], ["Ni", 0.0, 0.0, 5.728], ["Al", 1.432, 1.431, 7.155], ["Ni", 0.0, -0.001, 8.637], ["Al", 1.432, 1.431, 9.986], ["Al", 0.001, 0.0, 11.89], ["Ni", 1.433, 1.432, 13.239], ["Al", 0.0, 0.0, 14.721], ["Ni", 1.432, 1.432, 16.148], ["Al", 0.0, 0.0, 17.582], ["Ni", 1.431, 1.432, 19.009], ["Al", -0.001, 0.0, 20.444], ["Ni", 1.431, 1.432, 21.876]], "upper_crystal": {"fills_the_heights_above_A": 22.592, "vectors_A": [[-2.8638, 0.0, 0.0], [0.0, -2.8638, 0.0], [0.0, 0.0, 2.8638]], "atoms_A": [["Ni", 1.431, 1.432, 21.876], ["Al", -0.001, 0.0, 23.308]]}}, "run_times": ["r²SCAN relaxation of the bulk, in our DFT code, 2 runs (1 to 2 atoms): 6 to 7 s each on 16 vCPUs (AMD EPYC).", "r²SCAN relaxation of the faulted cell, in our DFT code (30 atoms): 12 s on one H100.", "r²SCAN single points of the grains' perfect crystals, in our DFT code, 2 runs (2 atoms): 9 to 13 s each on one H200.", "r²SCAN single point of the bicrystal, in our DFT code (30 atoms): 54 s on one H200.", "PBEsol relaxation of the bulk, in our DFT code, 2 runs (1 to 2 atoms): 5 to 6 s each on 16 vCPUs (AMD EPYC).", "PBEsol single point of the bicrystal, in our DFT code (30 atoms): 24 s on one H200.", "PBEsol single points of the grains' perfect crystals, in our DFT code (2 atoms): 12 s on one H200.", "RPBE relaxation of the bulk, in our DFT code, 2 runs (1 to 2 atoms): 6 s each on 16 vCPUs (AMD EPYC).", "RPBE single point of the bicrystal, in our DFT code (30 atoms): 27 s on one H100.", "RPBE single points of the grains' perfect crystals, in our DFT code (2 atoms): 13 s on one H200.", "r²SCAN single point of elemental Al, in our DFT code (1 atoms): 7 s on 16 vCPUs (AMD EPYC).", "PBEsol single point of elemental Al, in our DFT code (1 atoms): 6 s on 16 vCPUs (AMD EPYC).", "RPBE single point of elemental Al, in our DFT code (1 atoms): 6 s on 16 vCPUs (AMD EPYC).", "r²SCAN transmission in our DFT code (36 atoms): 76 s on one H200.", "PBEsol transmission in our DFT code (36 atoms): 72 s on one H100.", "LAK transmission in our DFT code (36 atoms): 74 s on one H100."]}